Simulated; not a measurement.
{"formula": "SrPd2Al9", "space_group": "P6/mmm", "property": "relaxed structure and formation energy", "method": {"name": "r²SCAN", "program": "dft", "known_error": "On alloys and other crystals with few anions or none in our tests, it missed measured formation enthalpies by 0.05 eV per atom and volumes by 1.5% on average. Its competing phases and elements may have used any of our builds. Put on one zero, their energies agreed within 0.13 meV per atom in nine of ten, but about one magnetic run in fifty ended in another state."}, "notes": ["A learned potential took the relaxation's first steps, and DFT finished it. No distortion of lower symmetry was looked for, except any that an order of spins or orbitals brings, so the crystal may be unstable against one.", "The hull is built from a list of measured and predicted phases of these elements, in the same method. Most of those were relaxed by a learned potential and then loosely by DFT, which in a few left the potential's cell as it was.", "In our tests the cohesive energies of 22 transition metals missed by 0.4 eV per atom on average, and a compound carries its elements' errors in proportion.", "The states at the Fermi level are averaged over about 0.1 eV.", "A label such as Al1 counts that element's sites, in the structure's order.", "The formation energy is relative to fcc Sr (ferromagnetic in r²SCAN, unlike the real metal; the moments lower that metal by about 8 meV per Sr atom), fcc Pd (ferromagnetic in r²SCAN, unlike the real metal; the moments lower that metal by about 10 meV per Pd atom) and fcc Al."], "values": {"formation_energy_eV_per_atom": -0.379, "energy_above_hull_meV_per_atom": 74, "cohesive_energy_eV_per_atom": 3.91, "band_gap_eV": 0.0, "states_at_fermi_level_per_eV_per_atom": 0.32, "unenhanced_sommerfeld_coefficient_mJ_per_K2_per_mol_of_atoms": 0.75, "density_g_per_cm3": 3.94, "volume_Å3_per_atom": 19.08, "magnetic_order": "none", "dimensions_of_bonding": 3, "is_polar": false, "nearest_neighbours_Å": {"Pd–Al": 2.34, "Sr–Al": 3.54}, "neighbours": {"Sr": "12 Al at 3.54 Å and 2 Sr at 4.01 Å", "Pd": "9 Al (3 at 2.34 and 6 at 2.67 Å) [tricapped trigonal prism]", "Al1": "2 Pd at 2.34 Å (180° apart) and 8 Al at 2.92 Å", "Al2": "2 Pd at 2.67 Å, 8 Al (6 at 2.92 and 2 at 3.06 Å) and 2 Sr at 3.54 Å"}, "lowest_mixture_of_other_formulas": [{"formula": "SrPd2Al8", "space_group": "C2/m", "share_of_atoms": 0.917, "formation_energy_eV_per_atom": -0.494, "structure_is_by_analogy": true}, {"formula": "Al", "share_of_atoms": 0.083}], "energy_above_that_mixture_meV_per_atom": 74}, "structure": {"cell": {"a": 8.119, "c": 4.011}, "sites": [["Sr", "1a", 0, 0, 0], ["Pd", "2c", "1/3", "2/3", 0], ["Al", "3f", 0.5, 0, 0], ["Al", "6m", 0.2076, 0.4152, 0.5]], "relaxed_in": "r²SCAN", "before_relaxation": {"source": "a calculated one from the Alexandria database", "space_group": "P6/mmm", "cell": {"a": 8.203, "c": 3.989}, "sites": [["Sr", "1a", 0, 0, 0], ["Pd", "2c", "1/3", "2/3", 0], ["Al", "3f", 0.5, 0, 0], ["Al", "6m", 0.2058, 0.4116, 0.5]]}}, "notes_on_the_results": {"notes": ["Another structure of this formula, one from Alexandria in space group I4_1/amd, lies 51 meV per atom below the crystal. That structure has a formation energy of −0.430 eV per atom and 17.4 Å³ per atom, and is listed with 24 atoms in its primitive cell. On its own mesh of k-points, that structure's gap is zero in r²SCAN.", "No moments survive from a start with parallel spins."]}, "run_times": {"relaxation_and_ground_state": ["The learned potential PET-MAD, first guess at the structure, which DFT may not use (12 atoms): 14 s on 4 vCPUs (AMD EPYC).", "r²SCAN single point, 4 runs (12 atoms): from 10 s (225 k-points, light settings) to 20 s (225 k-points, spin-polarised, light settings) on 4 vCPUs (Intel Xeon), summing to 56 s.", "r²SCAN relaxation, 2 runs (12 atoms, 5 steps): 7 s (250 k-points) and 10 s (432 k-points) on 16 vCPUs (Intel Xeon).", "r²SCAN single point with band energies (12 atoms, 250 k-points, bands at 98 k-points): 6 s on 16 vCPUs (Intel Xeon).", "Together these used 11 vCPU-minutes."]}}